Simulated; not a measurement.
{"formula": "W3Mo", "space_group": "P4/mmm", "property": "core-level shift in X-ray photoemission", "of": {"line": "Mo 3d", "reference": "molybdenum, in space group 229"}, "method": {"name": "r²SCAN without spin–orbit coupling, with a core electron lifted to the Fermi level on one atom in a supercell of 32 atoms, and the valence electrons relaxed (ΔSCF). Our own script subtracts the reference crystal's result", "program": "VASP 6.6.1", "known_error": "In our tests on 43 lines of metals it missed the measured shifts by 0.3 eV on average, and Pd's and Pt's in intermetallics were about 0.6 too high."}, "notes": ["A positive shift is a higher binding energy than the reference's. The initial-state part is from the level's depth in the ground state, and the screening part is positive where the hole is screened less well than in the reference. Satellites, vibrations and surfaces are left out.", "The level's depth is from the crystal's own cell, and the screening part from two runs of the supercell with the same settings, with the hole and without. There the hole's atom is a species of its own, and the others may have softer PAW files.", "The reference was calculated at its measured structure."], "values": {"binding_energy_from_the_fermi_level_eV": 227.87, "binding_energy_shift_eV": -0.03, "initial_state_part_eV": -0.06, "screening_part_eV": 0.03, "counted_from": "the Fermi level", "reference_counted_from": "the Fermi level"}, "structure": {"cell": {"a": 4.475, "c": 3.164}, "sites": [["W", "1a", 0, 0, 0], ["W", "2e", 0, 0.5, 0.5], ["Mo", "1c", 0.5, 0.5, 0]], "relaxed_in": "r²SCAN", "starting_structure": "a calculated one from the Alexandria database"}, "ground_state": {"method": "r²SCAN", "program": "our DFT code", "energy_above_hull_meV_per_atom": 3, "magnetic_order": "none"}, "run_times": {"this_property": ["VASP, r²SCAN ground state with its core levels, 2 runs: 26 s (1 atom, 24×24×24 k-mesh) and 61 s (4 atoms, 3,328 k-points) on 16 vCPUs.", "VASP, r²SCAN ΔSCF core-level binding energy from a ground state and a core-hole run, 2 runs: 4.3 min (27 atoms, 4×4×4 k-mesh) and 12 min (32 atoms, 75 k-points) on 16 vCPUs (AMD EPYC).", "Together these used 4.6 vCPU-hours.", "Its runs, timed or not, include those on its reference."]}}